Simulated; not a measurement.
{"title": "A matched pair for the selective deposition of Mo: MoO₂Cl₂, with hexyne as the inhibitor, on H-terminated Si and on HfO₂", "precursor": "MoO₂Cl₂ [dichlorodioxomolybdenum]", "inhibitor": "hexyne [3-hexyne]", "series": ["Selective deposition: MoO₂Cl₂ [dichlorodioxomolybdenum], after hexyne [3-hexyne], on two surfaces. The first is each member in turn, and the second is amorphous HfO₂ with 6.7 OH per nm²", "Selective deposition: MoO₂Cl₂ [dichlorodioxomolybdenum], after each inhibitor, on two surfaces. The first is Si(100)-(2×1), with one H on each dimer atom, and the second is amorphous HfO₂ with 6.7 OH per nm²"], "method": "Plane-wave PAW DFT, on periodic slabs. Learned potentials quenched any glass and proposed the poses and paths, and r²SCAN+rVV10 refined the lowest, so it gives the structures, bond lengths and charges. The other functionals' energies are single points on those structures, with hybrids only where the slab has a gap. A lower pose or path may exist, and only a few sorts of first reaction were searched. On a layer those were up to three sorts at what is left of the surface, and one attack on the inhibitor.", "known_errors": "Such calculations failed our test of whether they predict a measured selectivity. A kinetic rule, which we fixed beforehand, turned their energies into a call of growth on one surface, on the other, or with no selectivity. It was right for 22 of 50 published cases (44%), where always saying “no selectivity” is right for 25. Of the 25 selective cases it got 6 and had 3 backwards, and it called 9 of the other 25 selective. Where all the functionals agreed it was right for 19 of 38. On 24 further cases it got 11, as does that same guess. This tests the slabs, the energies and that rule together, and says nothing of any one energy's accuracy. The simpler comparisons of rates that are given here weren't tested themselves, and neither they nor the methods' agreement should be read as a forecast of whether or where a film grows. Each surface is one small, ideal patch, which is taken to stay as it is. A rate is that of the most reactive site that was found, however scarce, so a face with few such sites can seem as reactive as one with many. Steps, grain boundaries, dirt, later reactions, the precursor's decomposition in the gas and the growth of nuclei are left out, so a ratio of first steps' rates isn't a film's selectivity. This method's transition states missed our check against measurements: r²SCAN+rVV10 put 18 of 19, mostly of small molecules on silicon and metals, lower against the gas than experiments do, and was off by 0.38 eV on average (76% of their mean size, or 3.7 decades in a rate at 250 °C), and rev-vdW-DF2 by 0.30 eV (59%). A second check judged r²SCAN+rVV10's mean errors by pass marks that we fixed beforehand. Its measurements are mostly of small molecules, and its desorptions mostly of weakly bound ones, near 200 K. The 55 free-energy barriers to desorption from metals were 22% off, mostly too high, which passes, but is no better than guessing one value for all (rev-vdW-DF2 was 30% off, mostly too low, and misses). Without Au and Ag r²SCAN+rVV10's error is 32%, which would miss. The 31 on bare oxides and graphite were 18% off, which passes (rev-vdW-DF2 was 29% off, and misses). The 20 prefactors of desorption were 1.5 decades off, mostly too high, which only just passes, but is no better than guessing one value for all. The 16 free-energy barriers to a first reaction on metals were 26% off, mostly too low, which misses (rev-vdW-DF2 was 26% off, mostly too low, and misses). The 14 free-energy barriers to a layer's decomposition on metals were 51% off, mostly too high, which misses, and is no better than guessing one value for all (rev-vdW-DF2 was 50% off, and misses). The worst was four times too high, in a perfect layer that left its fragments no free site, and 3 more layers gave no value. The 10 chances that a precursor reacts at a collision were 4.2 decades off, too high in 8, which misses, and is no better than guessing one value for all (rev-vdW-DF2 was 4.0 decades off, too high in 8, and misses). About half of those references are our estimates from the dose that saturates a face, whereas the calculation is for its best site. The 12 chances that H₂ or CH₄ reacts at a collision with a metal were 1.6 decades off, too high in 12, which passes (rev-vdW-DF2 was 1.0 decades off, too high in 10, and passes). The 43 full layers' densities were 27% off, which misses. On metals the outcome was right for 42 of 43 molecules that react on heating, and 18 of 27 that leave whole, which misses. Another 5 of its slowest cases hadn't ended. No rate was checked for a precursor of Mo, Ru or Hf, on a native oxide, or for any precursor on a layer. Our H-terminated Si(100) is taken to keep all its H, but a dimer's loss of H₂ costs only 2.2 eV on average in r²SCAN+rVV10. So a hot face has some bare dimers, whose reactions are left out, and can outweigh those that are given.", "definitions": "Energies are electronic ones, in eV, with no zero-point term. A binding energy, a top and a reaction energy count from the surface and the molecule apart, and are negative where they lie lower. A reaction's top is its highest saddle, or what stands in for one, and its products may lie higher still. Its barrier is that top above the whole molecule's bound state, as it's given. No barrier was searched between that state and the gas or a path's start, so the desorption barrier is taken as the binding's size. A reaction's values are those of the site where its path was followed, and its product may lie lower at another. A table of the fastest reaction's rates takes each method's own fastest at each temperature. But on a layer each reaction's way in from the gas was followed too, and gives the top where it's the harder step. A star marks what is bound to the surface, and ·H a molecule or ligand that has taken up a hydrogen.", "rates": {"about": "Rates are by transition-state theory, from each named method's energies on r²SCAN+rVV10's structures, with a value for each temperature. The spread is the range of the methods' logarithms. rev-vdW-DF2 and optB88-vdW are close kin, so their agreement shows little. Gases are ideal, with their translation, rigid rotation, symmetry number and spin. Calculated vibrations are r²SCAN+rVV10's harmonic ones, of the whole molecule and of the surface's light atoms that it engages. A small imaginary one counts as real, and any under 50 cm⁻¹ is raised to that. Estimated vibrations come from a rule of ours, which turns a gas's rigid motions into soft vibrations and is fitted to calculated ones, so their prefactors are only typical ones. On 919 calculated states, most of them outside that fit, it misses the free energy's thermal part by 12% on average (about 13-fold in a rate at 280 °C), and by far more with bulky ligands, so it's shifted to match a like calculated state where there is one. Every site is taken to cover 0.2 nm², to match the calculated one, to ignore its neighbours and to trap each molecule that strikes it while it's empty. Desorption follows from that by detailed balance. “At once” marks a constant over kT/h, about 10¹³ s⁻¹, where this theory fails and no spread is given. A reaction's rate is how fast an unreacted site is converted for good, if that were its only reaction. A product can fall back until its by-product leaves, or until a further step uses it up, which is assumed to take a second. Only the time that a site spends unreacted is counted, unless a reaction's note says otherwise, so a rate can exceed that step's. The rate includes the wait for a molecule, so it can't exceed the collisions, and methods that all reach that limit may still differ on the barrier. Tunnelling, other conformers and a weakly bound molecule's free gliding are left out, so the spread isn't the whole error. These are single steps on an ideal face, and not rates of growth.", "celsius": [250, 400, 550], "pressures_Pa": {"precursor": 10, "inhibitor": 100}}, "surfaces": {"H-terminated Si": {"is": "Si(100)-(2×1), with one H on each dimer atom", "note": "This is the flat monohydride, whereas a wafer that was last cleaned in HF is rougher and richer in H.", "slab's_band_edges_from_the_vacuum_eV": {"r²SCAN+rVV10": {"highest_filled": -5.24, "lowest_empty": -3.56}, "HSE06-D3(BJ)": {"highest_filled": -5.49, "lowest_empty": -3.37}}}, "HfO₂": {"is": "amorphous HfO₂ with 6.7 OH per nm²", "note": "This is one patch of 1.2 nm² of one glass, whose sites differ from each other and from other patches'.", "slab's_band_edges_from_the_vacuum_eV": {"r²SCAN+rVV10": {"highest_filled": -5.69, "lowest_empty": -1.4}, "HSE06-D3(BJ)": {"highest_filled": -6.39, "lowest_empty": -1.07}}}}, "precursor_on_the_clean_surfaces": {"H-terminated Si": {"cell": "1.18 nm², 80 atoms before the gas, 2×2 k-points and 540 eV", "doubts": ["Some of these results are doubtful; see the notes after them."], "whole_molecule": {"held_by": "no bond or hydrogen bond, going by distances", "shortest_distances_Å": {"its Mo to the face's H": 2.64}, "binding_energy_eV": {"r²SCAN+rVV10": -0.44, "rev-vdW-DF2": -0.38, "optB88-vdW": -0.53, "HSE06-D3(BJ)": -0.64, "spread": "0.26 eV (59%)"}, "vibrations": "calculated", "desorption": {"log10_rate_constant_per_second": {"r²SCAN+rVV10": ["at once", "at once", "at once"], "rev-vdW-DF2": ["at once", "at once", "at once"], "optB88-vdW": [12.5, "at once", "at once"], "HSE06-D3(BJ)": [11.4, 12.5, 13.2]}}}, "fastest_reaction_by_r²SCAN+rVV10_at_400_C": {"equation": "Si–H* + MoO₂Cl₂ → Si–MoO₂Cl* + HCl, with one of its O inserted into a bond of the face", "doubts": ["Some of these results are doubtful; see the notes after them."], "sort": "exchange of its Cl with the face's Si–H", "lengths_at_its_top_Å": {"Si–H, parting": 1.5, "H–Cl, forming": 3.21, "Mo–Si, forming": 3.9}, "barrier_eV": {"r²SCAN+rVV10": 1.09, "rev-vdW-DF2": 1.1, "optB88-vdW": 1.1, "HSE06-D3(BJ)": 1.07, "spread": "0.03 eV (3%)"}, "reaction_energy_with_the_by_product_in_the_gas_eV": {"r²SCAN+rVV10": 0.76, "rev-vdW-DF2": 0.9, "optB88-vdW": 0.81, "HSE06-D3(BJ)": 0.13, "spread": "0.77 eV (101%)"}, "desorption_barrier_of_the_by_product_eV": {"r²SCAN+rVV10": 0.55, "rev-vdW-DF2": 0.45, "optB88-vdW": 0.49, "HSE06-D3(BJ)": 0.54, "spread": "0.10 eV (18%)"}, "vibrations": "calculated and estimated", "log10_prefactor_per_second_at_400_C": 12.9, "notes_on_the_results": {"doubts": ["The total spin changes on its way, and that crossing wasn't calculated.", "Its saddle is very loose, or another motion's."]}}, "log10_rate_of_the_fastest_reaction_per_site_per_second": {"r²SCAN+rVV10": [-6.5, -5.0, -4.0], "rev-vdW-DF2": [-6.4, -5.0, -4.1], "optB88-vdW": [-5.5, -4.4, -3.6], "HSE06-D3(BJ)": [-4.0, -3.2, -2.6], "spread": [2.5, 1.8, 1.5]}, "other_reactions": [{"equation": "Si–H* + MoO₂Cl₂ → Si–(MoO₂Cl₂·H)*", "r²SCAN+rVV10": {"reaction_energy_eV": -0.62}, "notes_on_the_results": {"doubts": ["At 400 °C its product mostly falls back."]}}, {"equation": "Si–H* + MoO₂Cl₂ → Si–Cl* + MoHO₂Cl", "r²SCAN+rVV10": {"reaction_energy_with_the_by_product_in_the_gas_eV": 0.55}}, {"equation": "MoO₂Cl₂ → MoOCl₂* + O*", "doubts": ["Some of these results are doubtful; see the notes after them."], "r²SCAN+rVV10": {"reaction_energy_eV": -1.03}, "notes_on_the_results": {"doubts": ["The total spin changes on its way, and that crossing wasn't calculated.", "Its reaction energy is that of a lower form of the product, to which no way was calculated."]}}, {"equation": "MoO₂Cl₂ → MoO₂Cl* + Cl*, opening one of the face's Si–Si bonds", "doubts": ["Some of these results are doubtful; see the notes after them."], "r²SCAN+rVV10": {"reaction_energy_eV": 0.0}, "notes_on_the_results": {"doubts": ["At 400 °C its product mostly falls back.", "Another proposed path, which might be lower, came to nothing in DFT.", "The total spin changes on its way, and that crossing wasn't calculated."]}}], "notes_on_the_results": {"doubts": ["The search for poses also met a reacted state (MoO₂Cl₂ → MoOCl₂(H)* + O*, with what it took from the face in brackets) at about -1.4 eV in r²SCAN+rVV10, below the bound molecule and every product on the surface that is given. No path to it is given, so the molecule may be held more firmly than these values and rates suggest."]}}, "HfO₂": {"cell": "1.19 nm², 105 atoms before the gas, 1×1 k-points and 540 eV", "doubts": ["Some of these results are doubtful; see the notes after them."], "whole_molecule": {"held_by": "2 bonds between its Mo and the face's O, 1 bond between its O and the face's Hf, 1 hydrogen bond between its Cl and the face's H and 1 hydrogen bond between its O and the face's H", "shortest_distances_Å": {"its Mo to the face's O": 2.07, "its O to the face's Hf": 2.21, "its Cl to the face's H": 2.14}, "its_most_stretched_bond": "Mo–Cl, by 9%", "bader_charge_of_the_bound_molecule_e": -0.22, "binding_energy_eV": {"r²SCAN+rVV10": -1.92, "rev-vdW-DF2": -1.5, "optB88-vdW": -1.7, "HSE06-D3(BJ)": -1.88, "ωB97M-V": -1.86, "spread": "0.42 eV (22%)"}, "vibrations": "calculated", "desorption": {"log10_prefactor_per_second_at_400_C": 18.1, "log10_rate_constant_per_second": {"r²SCAN+rVV10": [0.8, 4.7, 7.1], "rev-vdW-DF2": [4.8, 7.8, 9.7], "optB88-vdW": [3.0, 6.4, 8.5], "HSE06-D3(BJ)": [1.3, 5.0, 7.4], "ωB97M-V": [1.4, 5.1, 7.5], "spread": [4.0, 3.1, 2.6]}}}, "fastest_reaction_by_r²SCAN+rVV10_at_400_C": {"equation": "O–H* + MoO₂Cl₂ → O–MoO₂Cl* + HCl", "doubts": ["Some of these results are doubtful; see the notes after them."], "sort": "exchange of its Cl with the face's O–H", "lengths_at_its_top_Å": {"O–H, parting": 1.37, "H–Cl, forming": 1.44, "Mo–O, forming": 1.89}, "barrier_eV": {"r²SCAN+rVV10": 0.59, "rev-vdW-DF2": 0.48, "optB88-vdW": 0.54, "HSE06-D3(BJ)": 0.46, "ωB97M-V": 0.71, "spread": "0.25 eV (42%)"}, "reaction_energy_with_the_by_product_in_the_gas_eV": {"r²SCAN+rVV10": -1.02, "rev-vdW-DF2": -0.77, "optB88-vdW": -0.89, "HSE06-D3(BJ)": -1.1, "ωB97M-V": -1.01, "spread": "0.33 eV (32%)"}, "the_same_with_the_product_settled_to_a_lower_form_which_the_rates_do_not_use_eV": {"r²SCAN+rVV10": -1.22, "rev-vdW-DF2": -0.93, "optB88-vdW": -1.05, "HSE06-D3(BJ)": -1.31, "ωB97M-V": -1.21, "spread": "0.38 eV (31%)"}, "desorption_barrier_of_the_by_product_eV": {"r²SCAN+rVV10": 0.36, "rev-vdW-DF2": 0.33, "optB88-vdW": 0.36, "HSE06-D3(BJ)": 0.38, "ωB97M-V": 0.28, "spread": "0.10 eV (28%)"}, "vibrations": "calculated", "log10_prefactor_per_second_at_400_C": 12.4, "notes_on_the_results": {"doubts": ["An approximate top stands in for its transition state, so its rate is rough.", "Its top is a saddle that a separate search of ours found, and wasn't converged again here."]}}, "log10_rate_of_the_fastest_reaction_per_site_per_second": {"r²SCAN+rVV10": [4.2, 4.2, 4.1], "rev-vdW-DF2": [4.2, 4.2, 4.0], "optB88-vdW": [4.2, 4.2, 4.1], "HSE06-D3(BJ)": [4.2, 4.2, 4.1], "ωB97M-V": [4.2, 4.2, 4.1], "spread": [0.0, 0.0, 0.1]}, "other_reactions": [{"equation": "MoO₂Cl₂ → MoO₂Cl* + Cl*", "doubts": ["Some of these results are doubtful; see the notes after them."], "r²SCAN+rVV10": {"reaction_energy_eV": -1.87}, "notes_on_the_results": {"doubts": ["At 400 °C its product mostly falls back.", "One of its bonds parts where no saddle was located, so its saddle is that of another stage.", "Its saddle is very loose, or another motion's."]}}, {"equation": "O–H* + MoO₂Cl₂ → O–MoOCl₂(OH)*", "doubts": ["Some of these results are doubtful; see the notes after them."], "r²SCAN+rVV10": {"reaction_energy_eV": -1.96}, "notes_on_the_results": {"doubts": ["At 400 °C its product mostly falls back.", "Its reaction energy is that of a lower form of the product, to which no way was calculated."]}}], "notes_on_the_results": {"doubts": ["D3's coefficients for Mo switch near these structures, by a step of about 0.09 eV for each such atom, so HSE06-D3(BJ)'s values are less sure."]}}}, "inhibitor_on_the_clean_surfaces": {"H-terminated Si": {"cell": "1.18 nm², 80 atoms before the gas, 2×2 k-points and 510 eV", "whole_molecule": {"held_by": "no bond or hydrogen bond, going by distances", "shortest_distances_Å": {"its C to the face's H": 2.66}, "binding_energy_eV": {"r²SCAN+rVV10": -0.36, "rev-vdW-DF2": -0.37, "optB88-vdW": -0.51, "HSE06-D3(BJ)": -0.47, "ωB97M-V": -0.45, "spread": "0.15 eV (42%)"}, "vibrations": "calculated", "desorption": {"log10_rate_constant_per_second": {"r²SCAN+rVV10": ["at once", "at once", "at once"], "rev-vdW-DF2": ["at once", "at once", "at once"], "optB88-vdW": [12.4, "at once", "at once"], "HSE06-D3(BJ)": [12.7, "at once", "at once"], "ωB97M-V": [13.0, "at once", "at once"]}}}, "fastest_reaction_by_r²SCAN+rVV10_at_400_C": {"equation": "Si–H* + hexyne → Si–(hexyne·H)*", "doubts": ["Some of these results are doubtful; see the notes after them."], "sort": "addition of the face's Si–H across its C≡C bond", "lengths_at_its_top_Å": {"Si–H, parting": 2.06, "H–C, forming": 1.2, "C–Si, forming": 3.46}, "barrier_eV": {"r²SCAN+rVV10": 1.21, "rev-vdW-DF2": 1.12, "optB88-vdW": 1.22, "HSE06-D3(BJ)": 1.34, "ωB97M-V": 1.88, "spread": "0.76 eV (63%)"}, "top_eV": {"r²SCAN+rVV10": 0.85, "rev-vdW-DF2": 0.75, "optB88-vdW": 0.71, "HSE06-D3(BJ)": 0.87, "ωB97M-V": 1.43, "spread": "0.72 eV (85%)"}, "reaction_energy_eV": {"r²SCAN+rVV10": -2.11, "rev-vdW-DF2": -2.04, "optB88-vdW": -2.12, "HSE06-D3(BJ)": -2.25, "ωB97M-V": -2.12, "spread": "0.21 eV (10%)"}, "vibrations": "calculated", "log10_prefactor_per_second_at_400_C": 11.3, "notes_on_the_results": {"doubts": ["Its saddle is DFT's version of a proposed path's top, and wasn't joined to the reactants and the product, so a higher one may lie on the way."]}}, "log10_rate_of_the_fastest_reaction_per_site_per_second": {"r²SCAN+rVV10": [-7.8, -6.0, -4.8], "rev-vdW-DF2": [-6.8, -5.2, -4.2], "optB88-vdW": [-6.4, -4.9, -3.9], "HSE06-D3(BJ)": [-7.9, -6.1, -4.9], "ωB97M-V": [-13.4, -10.3, -8.4], "spread": [7.0, 5.4, 4.5]}, "other_reactions": [{"equation": "hexyne → C₆H₁₀*, with new covalent bonds", "r²SCAN+rVV10": {"top_eV": 1.4, "reaction_energy_eV": -1.9}}]}, "HfO₂": {"cell": "1.19 nm², 105 atoms before the gas, 1×1 k-points and 540 eV", "whole_molecule": {"held_by": "no bond or hydrogen bond, going by distances", "shortest_distances_Å": {"its C to the face's Hf": 2.91}, "bader_charge_of_the_bound_molecule_e": 0.02, "binding_energy_eV": {"r²SCAN+rVV10": -0.95, "rev-vdW-DF2": -0.77, "optB88-vdW": -1.01, "HSE06-D3(BJ)": -1.05, "ωB97M-V": -1.04, "spread": "0.28 eV (29%)"}, "vibrations": "calculated", "desorption": {"log10_prefactor_per_second_at_400_C": 16.7, "log10_rate_constant_per_second": {"r²SCAN+rVV10": [8.8, 10.6, 11.7], "rev-vdW-DF2": [10.6, 12.0, 12.8], "optB88-vdW": [8.3, 10.2, 11.3], "HSE06-D3(BJ)": [7.9, 9.9, 11.1], "ωB97M-V": [8.0, 10.0, 11.2], "spread": [2.7, 2.1, 1.7]}}}, "fastest_reaction_by_r²SCAN+rVV10_at_400_C": {"equation": "O–H* + hexyne → O–(hexyne·H)*", "doubts": ["Some of these results are doubtful; see the notes after them."], "sort": "addition of the face's O–H across its C≡C bond", "lengths_at_its_top_Å": {"O–H, parting": 0.99, "O–H, forming": 1.73, "O–C, forming": 2.08}, "bader_charge_of_the_gas's_atoms_at_its_end_e": 0.55, "barrier_eV": {"r²SCAN+rVV10": 1.72, "rev-vdW-DF2": 1.65, "optB88-vdW": 1.7, "HSE06-D3(BJ)": 1.89, "ωB97M-V": 1.97, "spread": "0.32 eV (19%)"}, "top_eV": {"r²SCAN+rVV10": 0.77, "rev-vdW-DF2": 0.88, "optB88-vdW": 0.69, "HSE06-D3(BJ)": 0.84, "ωB97M-V": 0.93, "spread": "0.24 eV (31%)"}, "reaction_energy_eV": {"r²SCAN+rVV10": -1.93, "rev-vdW-DF2": -1.78, "optB88-vdW": -1.92, "HSE06-D3(BJ)": -2.05, "ωB97M-V": -1.83, "spread": "0.27 eV (14%)"}, "vibrations": "calculated", "log10_prefactor_per_second_at_400_C": 10.8, "notes_on_the_results": {"doubts": ["Its top is that of an earlier step, on the one way that DFT traced back from its path's start, and another way might be lower."]}}, "log10_rate_of_the_fastest_reaction_per_site_per_second": {"r²SCAN+rVV10": [-8.9, -7.1, -5.9], "rev-vdW-DF2": [-9.9, -7.9, -6.6], "optB88-vdW": [-8.1, -6.5, -5.4], "HSE06-D3(BJ)": [-9.6, -7.6, -6.4], "ωB97M-V": [-10.4, -8.3, -6.9], "spread": [2.3, 1.8, 1.5]}}}, "inhibitor_layers": {"H-terminated Si": {"form": "a layer of C₆H₁₁ from hexyne, held by C–Si bonds, in place of some of the face's H (hexyne + H* → C₆H₁₁*)", "molecules_in_the_cell": 4, "molecules_per_nm2": 3.4, "height_Å": 5.9, "bonds_to_the_face": {"C–Si": {"for_each_molecule": 1.0, "mean_Å": 1.88}}, "share_of_the_face_hidden_from_above": 0.96, "widest_opening_from_above_Å": 1.1, "widest_opening_with_one_missing_Å": 3.5, "energy_of_adding_the_first_eV": {"r²SCAN+rVV10": -2.11, "rev-vdW-DF2": -2.04, "optB88-vdW": -2.13, "HSE06-D3(BJ)": -2.25, "ωB97M-V": -2.11, "spread": "0.21 eV (10%)"}, "notes_on_the_results": {"doubts": ["By r²SCAN+rVV10 this form wouldn't be taken up in 100 s at 100 Pa and then stay for a second, between 100 and 300 °C, so the layer may not form."]}}, "HfO₂": {"no_layer": "No layer was built, since by r²SCAN+rVV10 the whole molecule leaves within a second even at 100 °C, and no reaction that was found would leave a lasting product within an hour at 1 kPa and up to 400 °C."}}, "precursor_on_a_full_layer": {"H-terminated Si": "It wasn't calculated, since this layer isn't shown to stay at any of these temperatures, by any of the methods."}, "precursor_on_a_layer_with_one_molecule_missing": {"H-terminated Si": "It wasn't calculated, since this layer isn't shown to stay at any of these temperatures, by any of the methods."}, "comparison": {"about": "These are calculated steps on ideal slabs, and no forecast of whether or where a film grows, even where the methods agree. A rule that we built on such steps called 22 of 50 published cases of selective deposition rightly (44%), where always saying “no selectivity” gets 25. What follows comes from the same states as the rates above. The precursor's uptake is how often an empty site gains it for at least a second. Where the bound molecule stays that long, every collision is assumed to count, less any that a calculated saddle before that state turns back. Otherwise it's the collisions times the chance of its likeliest reaction that leaves its central atom there. It has a range where a product can fall back or carry that atom off, or where the whole molecule, if it ignored its neighbours, would fill most sites but leaves within a second, as the further step that uses that state up takes a second or no time. Where r²SCAN+rVV10 has a by-product leave within that second, its calculated exit is the further step, and gives no range. By our own criterion the inhibitor stays where a lone molecule takes the layer's form within 100 s at 100 Pa, and then can't return to the gas within a second. A form that loses an H to a metal, or an acidic one to a bare metallic nitride's N or a metal's adsorbed O (whose hop to the metal is assumed), stays instead unless it's over 0.2 eV uphill in free energy, with that H adsorbed or gone as H₂ at 0.1 Pa, and always where we lack the H's energy. The layer is then taken to be complete, unless heat removes one of its molecules, or takes one over the top of a scission on a metal (other than a β hydrogen's), within a second, which may only thin it, and the precursor then has no rate. Nor has it where a form that wouldn't last crosses such a top, or loses one of two fragments other than H, sooner than it returns to the gas. Otherwise, where no form stays the surface is taken to be clean, though a few molecules may still break there, and where only another form does, whose layer wasn't calculated, the precursor has no rate. A layer is full by our own cut-off on what a further molecule gains, and a missing molecule's site is as it was before the inhibitor came. Further bonds, cross-links and reactions of a molecule's leftover ligands are left out, and only a few sorts of loss were searched. A form that has given off a by-product is assumed not to return, though on a hydroxylated oxide it might, by taking a neighbouring OH's proton.", "the_inhibitor's_fate": {"H-terminated Si": {"r²SCAN+rVV10": ["reacts too slowly to stay", "reacts too slowly to stay", "reacts too slowly to stay"], "rev-vdW-DF2": ["reacts too slowly to stay", "reacts too slowly to stay", "reacts too slowly to stay"], "optB88-vdW": ["reacts too slowly to stay", "reacts too slowly to stay", "reacts too slowly to stay"], "HSE06-D3(BJ)": ["reacts too slowly to stay", "reacts too slowly to stay", "reacts too slowly to stay"], "ωB97M-V": ["reacts too slowly to stay", "reacts too slowly to stay", "reacts too slowly to stay"]}, "HfO₂": {"r²SCAN+rVV10": ["reacts too slowly to stay", "reacts too slowly to stay", "reacts too slowly to stay"], "rev-vdW-DF2": ["reacts too slowly to stay", "reacts too slowly to stay", "reacts too slowly to stay"], "optB88-vdW": ["reacts too slowly to stay", "reacts too slowly to stay", "reacts too slowly to stay"], "HSE06-D3(BJ)": ["reacts too slowly to stay", "reacts too slowly to stay", "reacts too slowly to stay"], "ωB97M-V": ["reacts too slowly to stay", "reacts too slowly to stay", "reacts too slowly to stay"]}}, "log10_of_the_precursor's_uptake_on_H-terminated Si_over_that_on_HfO₂": {"without the inhibitor": {"r²SCAN+rVV10": ["-10.8 to -7.9", "-9.2 to -7.1", "-8.1 to -6.5"], "rev-vdW-DF2": ["-11.4 to -7.9", "-9.7 to -7.1", "-8.4 to -6.5"], "optB88-vdW": ["-10.2 to -7.0", "-8.7 to -6.4", "-7.7 to -6.0"], "HSE06-D3(BJ)": ["-8.7 to -6.0", "-7.6 to -5.7", "-6.8 to -5.4"], "spread": [2.7, 2.1, 1.6]}}, "at_400_C": {"the inhibitor": "By r²SCAN+rVV10, on H-terminated Si the inhibitor reacts too slowly to stay, and on HfO₂ it reacts too slowly to stay.", "without the inhibitor": "By r²SCAN+rVV10, on H-terminated Si the precursor is taken up by reacting (Si–H* + MoO₂Cl₂ → Si–MoO₂Cl* + HCl, with one of its O inserted into a bond of the face), at about 10^-5 s⁻¹, or at about 10^-3 s⁻¹ if the product of another path (Si–H* + MoO₂Cl₂ → Si–(MoO₂Cl₂·H)*), which can fall back, is used up at once. On H-terminated Si that reaction may have an easier way than the one that is given, so the rate may be too low. On H-terminated Si every H is taken to stay, but some may leave as H₂ at this temperature, and the uptake at the freed atoms, which is left out, could be far faster and so overturn any lead of the other face's. On H-terminated Si a reaction whose path wasn't found could be faster. On HfO₂ the precursor is taken up by reacting (O–H* + MoO₂Cl₂ → O–MoO₂Cl* + HCl), at very roughly 10^4 s⁻¹. On HfO₂ the top is approximate, so the rate is rough. Its calculated uptake is at least tenfold faster on HfO₂ by all 4 methods."}}}